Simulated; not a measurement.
{"formula": "NdCuAl", "space_group": "P-62m", "property": "electric field gradients and quadrupole couplings", "method": {"name": "r²SCAN", "program": "our DFT code", "known_error": "In our tests on 74 crystals, 83 quadrupole couplings of various elements lay typically 10% from the measured ones, and within 25% four times in five, though small ones can be far off."}, "notes": ["The gradients are for atoms at rest. Vzz is the tensor's principal value of largest size. A coupling is the size of eQVzz/h, for the isotope's tabulated quadrupole moment Q (Stone, IAEA, INDC(NDS)-0833, 2021). A site's number counts its element's sites in the structure's order.", "In our tests on five metals of lanthanides with 4f in the core, each relaxed in both codes, our DFT code's and VASP's gradients at atoms other than the lanthanide and Pt differed by up to a quarter, and small ones and their asymmetries by more.", "Any hyperfine field from the 4f moments of Nd is left out.", "The remaining notes are on the crystal's structure and ground state.", "Nd is calculated as trivalent, with its 4f electrons held in the core, so their moment and levels are left out. Its PAW file is pslibrary's, regenerated with an added f projector that was set by agreement with VASP."], "caution": "Some of these results are doubtful; see the notes after them.", "values": {"sites": {"Nd": {"Vzz_1e21_V_per_m2": null}, "Cu1": {"Vzz_1e21_V_per_m2": -1.32, "asymmetry": 0.0, "Vzz_axis": "along c", "isotope": "63Cu", "quadrupole_coupling_size_MHz": 7.03, "highest_NQR_line_MHz": 3.52}, "Cu2": {"Vzz_1e21_V_per_m2": 5.9, "asymmetry": 0.0, "Vzz_axis": "along c", "isotope": "63Cu", "quadrupole_coupling_size_MHz": 31.4, "highest_NQR_line_MHz": 15.7}, "Al": {"Vzz_1e21_V_per_m2": 0.63, "asymmetry": 0.28, "isotope": "27Al", "quadrupole_coupling_size_MHz": 2.22, "highest_NQR_line_MHz": 0.656}}}, "structure": {"cell": {"a": 7.222, "c": 4.074}, "sites": [["Nd", "3f", 0.4185, 0, 0], ["Cu", "1a", 0, 0, 0], ["Cu", "2d", "1/3", "2/3", 0.5], ["Al", "3g", 0.7738, 0, 0.5]], "relaxed_in": "r²SCAN", "starting_structure": "a calculated one from the Materials Project"}, "ground_state": {"method": "r²SCAN", "program": "our DFT code", "energy_above_hull_meV_per_atom": 0, "magnetic_order_without_4f_moments": "none"}, "notes_on_the_results": {"notes": ["In 10²¹ V/m², Vzz comes out as +4.79 (asymmetry 0.71) at Nd. That isn't given as a value, since the 4f electrons are frozen as a round shell, which leaves out their own gradient.", "By Löwdin's projections, Cu1's d orbitals hold 9.68 electrons, and dxy + dx²−y² − (dxz + dyz)/2 − dz² is +0.03, with z along the axis of Vzz; Cu2's d orbitals hold 9.68 electrons, and dxy + dx²−y² − (dxz + dyz)/2 − dz² is +0.02, with z along the axis of Vzz. These counts move charge from anions to cations, so they compare only between sites with like neighbours, and to about 0.03 electron. A positive imbalance makes Vzz more positive, but uneven p orbitals, which aren't counted, often outweigh it.", "At Al, a coarser mesh of k-points may change the gradient by up to a quarter, or by 0.04 × 10²¹ V/m² where it is small.", "The remaining notes are on the crystal's structure and ground state.", "Learned potentials relaxed some other structures of this formula and put them higher, and DFT didn't calculate them, so one may still be lower."]}, "run_times": {"this_property": ["Our DFT code, r²SCAN single point with electric field gradients (9 atoms, 2,880 k-points): 20 s on 16 vCPUs (AMD EPYC).", "Our DFT code, r²SCAN single point with electric field gradients (9 atoms, 1,296 k-points): 68 s on 4 vCPUs (AMD EPYC).", "Our DFT code, r²SCAN single point (9 atoms, 588 k-points): 34 s on 4 vCPUs (AMD EPYC).", "Together these used 12 vCPU-minutes."]}}